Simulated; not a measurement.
{"material": "amorphous Sb₁₂Te₈₈", "nominal_atomic_percent": {"Sb": 12.0, "Te": 88.0}, "how_its_cells_were_made": "A learned potential (a NEP) cooled 6 melts of about 100 atoms (starting temperature 1200 K) at 0.7 to 2.1 K/ps, under 0.3 GPa, and another, PET-MAD, annealed them. VASP, in r²SCAN+rVV10 without spin, then relaxed each glass's atoms and volume at 0 K. The melts were cooled under a load, which was chosen to bring six trial glasses near their measured densities. So fast a quench leaves more disorder than a real glass has, and the composition may really crystallise or unmix.", "remarks": ["Some of these results are doubtful; see the notes after them."], "cells": 5, "density": {"method": "The volume that VASP's r²SCAN+rVV10 gave after the learned potential's quench.", "known_error": "It was about 4% under the measured density in 32 chalcogenide glasses and films.", "g_per_cm3": 5.88}, "thermal_conductivity": {"method": "Calculated by the harmonic theory of Allen and Feldman, in r²SCAN+rVV10 without spin, by our plane-wave PAW DFT code. That relaxed each cell's atoms again at its volume, to 0.003 eV/Å, and found its force constants by perturbation theory, at 300 eV and Γ. They were interpolated to 4×4×4 wavevectors, with the long-ranged forces of the Born charges. Those forces are left out in cells 1, 3 and 4, and the levels there are smeared by 0.05 eV. A mode's diffusivity sums its couplings to the others by the heat flux, and we gave that sum's delta function a Gaussian's standard deviation of 0.25 to 0.26 meV, which is four spacings of the lower half of the modes. The modes have Bose–Einstein statistics, and the structure is frozen at every temperature. Anharmonicity, the long free paths of sound waves, any electrons' heat and a film's interfaces are left out.", "known_error": "It usually reads low, and it failed its check on changes. For about 35 chalcogenide glasses and films at room temperature, it gave a median of about 0.75 of the measured value, and 0.6 to 1.15 for eight in ten. Most bulk selenides read about 0.7, as did Ge₂Sb₂Te₅, the best-measured film, while one laboratory's films and two Te-rich glasses mostly read high. It followed the changes among bulk Ge–Ga–Se glasses, but among like tellurides it did worse than assuming none. Other temperatures are unchecked, and many such glasses soften or crystallise below 600 K.", "numerical_tests": "In tests on about ten chalcogenide cells, another k-point moved the value at 300 K by up to 4%, and the recommended 500 eV by about 1% at most. Leaving out the Born charges' forces lowered it by 2 to 6%. VASP's force constants, with our own sum, gave 7% more in one cell. Twice the atoms moved GeSe₂'s by −1 ± 3%.", "cautions": ["Some of these results are doubtful; see the notes after them."], "at_300_k_w_per_m_k": 0.158, "its_standard_error_over_the_cells": 0.003, "by_cell_at_300_k_w_per_m_k": {"1": 0.161, "2": 0.162, "3": 0.146, "4": 0.161, "5": 0.158}, "thermal_diffusivity_at_300_k_mm2_per_s": 0.139, "by_temperature_w_per_m_k": {"100 K": 0.148, "150 K": 0.154, "200 K": 0.156, "250 K": 0.157, "300 K": 0.158, "400 K": 0.158, "500 K": 0.158, "600 K": 0.158}, "notes_on_the_results": {"cautions": ["In cells 2 and 5, some interpolated modes away from Γ are imaginary, and are left out.", "Cell 3: Its response to a field was very uneven, or off by over 10% by the program's estimate, so it was run again without the field."]}}, "minimum_thermal_conductivity": {"method": "Cahill and Pohl's formula, for comparison, with the speeds of sound from Voigt's averages of VASP's r²SCAN+rVV10 elastic constants. For those a learned potential proposed how the ions follow a strain.", "known_error": "It reads high. For about 35 chalcogenides, the value at 300 K was a median 1.3 times the measured one, and 1.1 to 2.1 for eight in ten. Such cells' Young's moduli average about 14% under the measured ones, so the speeds are probably a little low.", "longitudinal_and_transverse_speeds_km_per_s": [2.12, 1.11], "at_300_k_w_per_m_k": 0.22, "at_high_temperature_w_per_m_k": 0.22}, "thermodynamics": {"method": "Our harmonic sums over the same r²SCAN+rVV10 modes of our DFT code, at constant volume.", "known_error": "They weren't checked against measurements. They leave out anharmonicity, expansion, the glass transition and the configurational entropy.", "heat_capacity_j_per_g_k": {"100 K": 0.169, "150 K": 0.183, "200 K": 0.189, "250 K": 0.191, "300 K": 0.193, "400 K": 0.194, "500 K": 0.195, "600 K": 0.196}, "vibrational_entropy_at_300_k_j_per_k_and_mole_of_atoms": 51.8, "zero_point_energy_mev_per_atom": 15.9}, "vibrations": {"method": "Our sums over the same harmonic r²SCAN+rVV10 modes and Allen–Feldman diffusivities of our DFT code, with the cells pooled. A participation ratio is 1 where all atoms share a mode's energy equally.", "known_error": "They weren't checked against measurements. In four cells of various glasses, VASP's wavenumbers agreed within about 5 cm⁻¹ (root mean square). So small a cell describes the lowest band poorly, and overstates a localised mode's participation ratio.", "columns": ["per cent of the modes", "their mean diffusivity in mm²/s", "per cent of the conductivity at 300 K", "their mean participation ratio at Γ", "per cent of the infrared intensity at Γ, by the Born charges of cells 2 and 5"], "by_wavenumber_per_cm": {"0 to 20": [4.2, 0.495, 15.2, 0.46, 2.1], "20 to 40": [14.4, 0.265, 28.0, 0.52, 7.3], "40 to 60": [17.3, 0.18, 22.7, 0.49, 12.8], "60 to 80": [16.1, 0.13, 15.3, 0.44, 16.1], "80 to 100": [12.0, 0.085, 7.3, 0.3, 19.6], "100 to 120": [8.9, 0.064, 4.1, 0.22, 16.5], "120 to 140": [9.1, 0.059, 3.8, 0.24, 12.7], "140 to 160": [11.0, 0.037, 2.8, 0.2, 8.9], "160 to 180": [6.7, 0.016, 0.7, 0.11, 3.9], "180 to 200": [0.3, 0.001, 0.0, 0.03, 0.2]}}, "notes_on_the_results": {"remarks": ["4 of the 6 melts showed Bragg peaks at first, and ended amorphous only when cooled again, faster.", "1 of the 6 melts ended with crystallites or stacked layers, and is left out."]}, "run_times": ["r²SCAN+rVV10 relaxation, perturbation theory and Allen–Feldman sums in our DFT code, 3 runs (100 atoms): 3,143 to 3,725 s each on 16 vCPUs (AMD EPYC).", "r²SCAN+rVV10 relaxation, perturbation theory with a field and Allen–Feldman sums in our DFT code, 3 runs (100 atoms): 3,546 to 4,157 s each on 16 vCPUs (AMD EPYC)."]}